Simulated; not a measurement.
{"formula": "CuAlP2Se6", "space_group": "R3", "property": "piezoelectric response", "method": {"name": "r²SCAN+rVV10, from the Berry phases and stresses of strained cells, the Born charges and the vibrations at Γ, at 0 K, with the response to a field in r²SCAN", "program": "dft", "known_error": "In our tests of r²SCAN on three crystals like wurtzite, d₃₃ was 2 to 20% from the measured one, and a soft crystal's coefficients, or those whose electrons' and atoms' parts largely cancel, can be much further off."}, "notes": ["The coefficients are the independent ones of one domain, in Voigt's notation, with x along a and y in the plane of a and b. e is for a held strain, and d for a free crystal. Both change sign in the inverted crystal.", "The remaining notes are on the crystal's structure and ground state.", "r²SCAN+rVV10 puts Cu's and Ag's filled d levels too high, so such a compound's gap is typically 0.6 to 1.1 eV too narrow, and can close."], "caution": "The crystal's structure or ground state is in some doubt; see the notes after the results.", "values": {"largest_longitudinal_e_C_per_m2": 0.1, "largest_longitudinal_d_pC_per_N": 2.1, "largest_shear_d_pC_per_N": 4.6, "size_of_hydrostatic_d_pC_per_N": 1.0, "largest_longitudinal_g_mV_m_per_N": 42.4, "largest_thickness_coupling_k2_percent": 0.3, "largest_shear_thickness_coupling_k2_percent": 0.4, "largest_clamped_film_e31f_C_per_m2": 0.15, "largest_harvesting_figure_GPa": 0.23, "e_C_per_m2": {"e11": 0.1, "e14": -0.04, "e15": 0.03, "e22": 0.0, "e31": -0.07, "e33": 0.06}, "d_pC_per_N": {"d11": 1.1, "d14": -4.3, "d15": 3.3, "d22": 0.1, "d31": -0.5, "d33": 2.1}, "elastic_constants_GPa": {"C11": 116, "C12": 33.1, "C13": 4.1, "C33": 32.1, "C44": 7.9, "C14": -0.8, "C15": 2.1}}, "structure": {"cell": {"a": 6.299, "c": 20.07}, "sites": [["Cu", "3a", 0, 0, 0], ["Al", "3a", 0, 0, 0.4033], ["P", "3a", 0, 0, 0.6747], ["P", "3a", 0, 0, 0.7848], ["Se", "9b", 0.0105, 0.3477, 0.1454], ["Se", "9b", 0.0252, 0.6497, 0.9774]], "relaxed_in": "r²SCAN+rVV10", "starting_structure": "a calculated one from the Materials Project"}, "ground_state": {"method": "r²SCAN+rVV10", "program": "dft", "energy_above_hull_meV_per_atom": 0, "magnetic_order": "none"}, "notes_on_the_results": {"notes": ["The longitudinal e is largest in size along a, at +0.10 C/m². Of that, +0.03 comes from the electrons with the atoms held, and +0.07 from the atoms' shifts, to which the vibration at 250 cm⁻¹ (79% Al and 19% Se, by kinetic energy) gives +0.11.", "A plate's most nearly longitudinal thickness vibration has a coupling k² of up to 0.3%, with the plate's normal along c. Along it, the static permittivity with the cell held is 5.6, and the stiffness against stretching is 32 GPa. A shear thickness vibration's k² is up to 0.4%, with the normal along (x, y, z) = (0.52, 0.34, 0.79). Its motion is along (x, y, z) = (−0.23, 0.70, −0.68), with an e of 0.08 C/m² in size and a stiffness at zero field of 22.1 GPa. The static permittivity along that normal is 8.3.", "In a film that its substrate holds in the plane, the transverse coefficient e₃₁,f, which is the charge on its faces for a stretch in the plane, is up to 0.15 C/m² in size, with the film's normal along (x, y, z) = (0.90, 0.00, 0.43). With that normal, e₃₁,f is −0.15 C/m² for a stretch along (x, y, z) = (−0.11, 0.97, 0.23), against −0.01 for one across that. Of the −0.15, −0.07 comes from the electrons with the atoms held, and −0.08 from the atoms' shifts, to which the vibration at 250 cm⁻¹ (79% Al and 19% Se, by kinetic energy) gives −0.14. The harvesting figure e₃₁,f²/ε is up to 0.23 GPa, with the normal along (x, y, z) = (−0.31, 0.59, 0.75), where e₃₁,f is 0.13 C/m² in size and the film's relative permittivity is 8.8.", "In size, the largest longitudinal d is 2.1 pC/N, along (x, y, z) = (0.68, 0.00, 0.74). The largest voltage coefficient g of a plate with electrodes on its faces, which is d over the free crystal's permittivity, both along its normal, is 42.4 mV m/N, along c. The largest shear coefficient of any cut is 4.6 pC/N in size, with the field along (x, y, z) = (0.00, 0.97, 0.23), and the shear in the plane normal to the field. The hydrostatic coefficient, which is the polarisation that an equal pressure on all sides gives, is 1.0 pC/N in size. For a field along the polar axis, in whichever sense gives the larger result, the least of the three principal strain coefficients is −0.5 pC/N. That is no further from zero than its error of 0.8 pC/N, so its sign isn't settled.", "The remaining notes are on the crystal's structure and ground state.", "The crystal's relaxation moved far from the starting structure."]}, "run_times": {"this_property": ["r²SCAN+rVV10 finite-difference Γ-point phonons with their ground state (10 atoms, 81 k-points): 89 s on 16 vCPUs (AMD EPYC).", "r²SCAN DFPT permittivity and Born charges with their ground state (10 atoms, 81 k-points, further k-points of its own for the field's response): 3.8 min on 4 vCPUs (Intel Xeon Platinum 8488C).", "r²SCAN+rVV10 single point with Berry-phase polarisation (10 atoms, 6×6×6 k-mesh): 40 s on 4 vCPUs (Intel Xeon).", "r²SCAN+rVV10 single point with Berry-phase polarisation, 4 runs (10 atoms, 6×6×6 k-mesh): 15 to 26 s each on 16 vCPUs (AMD EPYC), summing to 78 s.", "Together these used 62 vCPU-minutes."]}}